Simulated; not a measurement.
{"formula": "SrNi2Ge", "space_group": "P6_3/mmc", "property": "surface energy and work function", "of": {"face": "(0 0 0 1)", "terminations": ["Sr, with Ni at 2.28 Å beneath it as cut", "Ni, with Ge at 0.34 Å beneath it as cut"]}, "method": {"name": "r²SCAN on a slab", "program": "dft", "known_error": "In our r²SCAN tests, work functions were 0.2 eV too low on average and up to 0.7 (37 faces of 16 crystals), and five elements' mean surface energies within 21% of measurement; compounds' are untested."}, "notes": ["The slab has no spin, so any moment that Ni would take up at the face is left out.", "The surface stress is rough: in our test on one face of a metal, it went from 0.8 to 1.9 N/m with the mesh and the thickness.", "The cut breaks 27.5 Sr–Ni (2.96 to 3.28 Å) and 20.7 Sr–Ge (3.53 Å) bonds per nm², for the two new faces together.", "The slab's two sides differ, so its energy and stress are their means, and any pair of numbers is in the order of the terminations.", "The slab is bare and stoichiometric. A learned potential (PET-OMat) chose its cut and starting positions, from which r²SCAN relaxed it, with its middle held. A reconstruction may have been missed, and no other thickness was tried."], "values": {"mean_surface_energy_J_per_m2": 1.07, "work_function_eV": [3.25, 4.96], "mean_tensile_surface_stress_averaged_over_directions_N_per_m": 0.2, "outer_atoms_move_out_from_slab_middle_A": [{"Sr": -0.12}, {"Ni": -0.13}]}, "structure": {"cell": {"a": 4.096, "c": 10.477}, "sites": [["Sr", "2c", "1/3", "2/3", 0.25], ["Ni", "4f", "1/3", "2/3", 0.5325], ["Ge", "2a", 0, 0, 0]], "relaxed_in": "r²SCAN", "starting_structure": "a calculated one from the Materials Project", "slab": {"atoms": 8, "thickness_A": 10.5, "surface_cell": {"a": 4.1, "b": 4.1, "gamma": 120.0}}}, "ground_state": {"method": "r²SCAN", "program": "dft", "energy_above_hull_meV_per_atom": 1, "magnetic_order": "none"}, "notes_on_the_results": {"notes": ["Another cut of this face gives 1.04 J/m²."]}, "run_times": {"this_property": ["The learned potential PET-OMat, first guess at the structure, which DFT may not use (8 atoms): 8 s on 4 vCPUs (Intel Xeon).", "The learned potential PET-OMat, screening and relaxations of candidate slabs, 3 runs (at most 112 atoms): from 41 s (1 face) to 3.9 min (14 faces) on 16 vCPUs, summing to 5.4 min.", "r²SCAN relaxation in a fixed cell, 2 runs (cell with vacuum): 17 s (8 atoms, 81 k-points, 4 steps) and 80 s (16 atoms, 54 k-points, 5 steps) on 4 vCPUs.", "r²SCAN relaxation in a fixed cell, 4 runs (cell with vacuum): from 48 s (24 atoms, 36 k-points, 5 steps) to 2.9 min (64 atoms, 18 k-points, 5 steps) on 16 vCPUs (AMD EPYC), summing to 7.6 min.", "r²SCAN single point, 6 runs: from 12 s (8 atoms, 1,372 k-points) to 2.3 min (8 atoms, 1,400 k-points) on 4 vCPUs, summing to 8.9 min.", "r²SCAN single point, 5 runs: from 64 s (24 atoms, 84 k-points, cell with vacuum) to 2.9 min (64 atoms, 42 k-points, cell with vacuum) on 16 vCPUs (AMD EPYC), summing to 10 min.", "Together these used 6.9 vCPU-hours.", "These runs were for 6 cuts of its faces together."]}}